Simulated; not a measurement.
{"formula": "C3H10HgI3N", "space_group": "P2_1/c", "property": "effective masses", "method": {"name": "r²SCAN+rVV10 without spin–orbit coupling or phonons, as the bare bands' conductivity masses, averaged over each edge's carriers at 300 K", "program": "The DFT code and BoltzTraP2 26.3.1", "known_error": "We have no test on bands as narrow as its holes', whose masses depend strongly on the functional, and whose real carriers often hop as small polarons, while in our tests the electrons' masses of 12 semiconductors were 8% off HSE06's."}, "notes": ["A carrier's mass is the harmonic mean over directions.", "The distance to the next band is the least at one k-point, among the states within 0.1 eV of the edge.", "Spin–orbit coupling on its heavy atoms can change the masses markedly.", "Values are capped at 50 mₑ. A heavier mass is only rough, and the interpolation's noise can make it far too light.", "The remaining notes are on the crystal's structure and ground state.", "The gap in r²SCAN+rVV10 is typically 20 to 30% too narrow, by our tests.", "With spin–orbit coupling a gap in r²SCAN+rVV10 is usually too narrow, so it needn't be nearer the real one than the gap without."], "caution": "The crystal's structure or ground state is in some doubt; see the notes after the results.", "values": {"electron_mass_mₑ": 0.57, "electron_masses_by_direction_mₑ": {"along b": 0.34, "at 9° from the normal to the ab plane": 0.61, "at 9° from a": 1.4}, "electron_density_of_states_mass_mₑ": 0.62, "effective_density_of_conduction_states_at_300_K_per_cm3": 1.2e+19, "conduction_bottom_at": "Γ", "distance_to_the_next_conduction_band_eV": 0.07, "hole_mass_mₑ": 5.2, "hole_masses_by_direction_mₑ": {"along c": 3.5, "along b": 3.5, "along a": "over 50"}, "hole_density_of_states_mass_mₑ": 6.6, "effective_density_of_valence_states_at_300_K_per_cm3": 4.3e+20, "valence_top_at": "Γ", "distance_to_the_next_valence_band_eV": 0.0}, "structure": {"cell": {"a": 8.807, "b": 15.478, "c": 8.609, "beta": 91.05}, "sites": [["N", "4e", 0.2197, 0.0422, 0.2515], ["H", "4e", 0.0584, 0.1039, 0.3915], ["H", "4e", 0.1252, 0.148, 0.1296], ["H", "4e", 0.1406, 0.0021, 0.1989], ["H", "4e", 0.1392, 0.0072, 0.4717], ["H", "4e", 0.2484, 0.1043, 0.4669], ["H", "4e", 0.2901, 0.1021, 0.0447], ["H", "4e", 0.3082, 0.1664, 0.2163], ["H", "4e", 0.3464, 0.5624, 0.8421], ["H", "4e", 0.3975, 0.5285, 0.6519], ["H", "4e", 0.4504, 0.036, 0.3164], ["Hg", "4e", 0.2522, 0.7153, 0.3038], ["C", "4e", 0.1615, 0.0661, 0.407], ["C", "4e", 0.237, 0.1205, 0.1527], ["C", "4e", 0.3645, 0.507, 0.7667], ["I", "4e", 0.0223, 0.6706, 0.7463], ["I", "4e", 0.2056, 0.5401, 0.3292], ["I", "4e", 0.467, 0.7325, 0.0419]], "relaxed_in": "r²SCAN+rVV10", "starting_structure": "a calculated one from the Materials Project"}, "ground_state": {"method": "r²SCAN+rVV10", "program": "dft", "energy_above_hull_meV_per_atom": 64, "magnetic_order": "none"}, "notes_on_the_results": {"notes": ["Holes, whose edge lies at Γ: 3.48 mₑ along c, 3.55 along b and 130 along a, with a harmonic mean of 5.20. Their density-of-states mass, with all bands and valleys, is 6.60 mₑ. At the edge's own wavevector, the next band lies 0.03 eV lower. Among the states within 0.1 eV of the edge, that vertical distance falls to zero.", "The remaining notes are on the crystal's structure and ground state.", "The ground state's band edges weren't searched for again with spin–orbit coupling, so its gap with that may be too wide."]}, "run_times": {"this_property": ["r²SCAN+rVV10 single point with band energies, 6 runs (72 atoms, 8 k-points): from 14 s (bands at 20 k-points) to 1.7 min (bands at 320 k-points) on 16 vCPUs (AMD EPYC), summing to 8.1 min.", "BoltzTraP2, band interpolation and Boltzmann transport (72 atoms, 14 bands, 587 irreducible k-points): 10 s on 4 vCPUs (AMD EPYC).", "Together these used 2.2 vCPU-hours."]}}